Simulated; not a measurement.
{"formula": "SrW0.5Cr0.5O4", "space_group": "I4_1/a", "property": "random alloy", "of": {"alloy": "SrW1-xCrxO4", "x": 0.5}, "method": {"name": "r²SCAN on a special quasirandom cell of 120 atoms, at 0 K and without the entropy of mixing; the gap is HSE06's without spin–orbit coupling, self-consistent on one k-point, plus what a dense mesh adds in the end members, and with degenerate band edges averaged", "program": "The DFT code, and icet 4.0 for the arrangement", "known_error": "We have no test on chromates, and in our tests on 35 oxides of other early transition metals with wide gaps, HSE06 lay 1.0 eV above the measured edge of absorption on average."}, "notes": ["In our tests two codes' mixing energies differed by up to 1.3 meV per atom, which here would be 0.03 eV in the interaction parameter.", "The distances are means over each shared site's 4 nearest atoms.", "Coordinates of k are in the reciprocal axes of the conventional cell."], "caution": "Some of these results are doubtful; see the notes after them.", "structure": {"origin_choice": 2, "cell": {"a": 5.323, "c": 12.122}, "sites": [["Sr", "4a", 0, 0.25, 0.125], [{"W": 0.5, "Cr": 0.5}, "4b", 0, 0.25, 0.625], ["O", "16f", 0.1248, 0.0129, 0.7034]], "relaxed_in": "r²SCAN", "starting_structure": "one between the relaxed SrWO4 and SrCrO4, both begun in the structure of SrWO4, which is a calculated one from the Materials Project"}, "values": {"band_gap_eV": 4.12, "band_gap_with_spin_orbit_eV": 4.11, "gap_type": null, "bowing_at_this_x_eV": null, "end_members_gaps_in_this_structure_eV": {"SrWO4": 6.07, "SrCrO4": 3.85}, "mixing_energy_meV_per_atom": 5.8, "interaction_parameter_eV_per_shared_site": 0.138, "formation_energy_eV_per_atom": -2.709, "density_g_per_cm3": 5.21, "volume_Å3_per_atom": 14.31, "volume_above_vegards_law_percent": 0.4, "mean_nearest_neighbour_distances_Å": {"W–O": 1.78, "Cr–O": 1.65}}, "ground_state": {"method": "r²SCAN", "program": "dft", "energy_above_hull_meV_per_atom": 13}, "notes_on_the_results": {"notes": ["The conduction bottom has only 48% of its weight at Γ, unlike an end member's, so the gap counts as neither direct nor indirect. It may be narrower in a larger cell.", "The bowing has no value, since a band edge is unlike the end members'. Taken as they stand, the gaps would give 3.54 eV.", "That figure is of the gap from near k = (0.21, 0.1, 0.01) to Γ, which is 6.15 eV in SrWO4 and 3.85 in SrCrO4.", "Among measured and predicted phases the hull is of SrCrO4 (P2_1/c) and SrWO4 (I4_1/a), and lies 7 meV per atom below the end members in this structure, from which the mixing energy is taken.", "The structure is the supercell's average, in SrWO4's symmetry, and the atoms lie up to 0.13 Å from its sites. A learned potential took the relaxation's first steps, and DFT finished it.", "The formation energy is relative to fcc Sr (ferromagnetic in r²SCAN, unlike the real metal; the moments lower that metal by about 8 meV per Sr atom), antiferromagnetic bcc Cr, bcc W and O₂ molecules."]}, "run_times": {"this_property": ["r²SCAN single point, 4 runs (12 atoms): from 3 s (32 k-points) to 10 s (80 k-points) on 4 vCPUs (AMD EPYC), summing to 24 s.", "r²SCAN relaxation (12 atoms, 75 k-points, 5 steps): 6 s on 4 vCPUs (AMD EPYC).", "r²SCAN single point with band energies, 2 runs (12 atoms, 75 k-points): 6 s (bands at 3 k-points) and 12 s (bands at 49 k-points) on 4 vCPUs (AMD EPYC).", "r²SCAN+SOC single point with band energies (12 atoms, 32 k-points, bands at 6 k-points): 7 s on 4 vCPUs (AMD EPYC).", "The learned potential PET-OMat, first guess at the structure, which DFT may not use (12 atoms): 12 s on 4 vCPUs (AMD EPYC).", "r²SCAN single point, 7 runs (12 atoms): from 5 s (32 k-points, light settings) to 21 s (80 k-points) on 4 vCPUs (Intel Xeon), summing to 97 s.", "r²SCAN single point, 3 runs (24 atoms, 64 k-points, spin-polarised, light settings): 6 to 10 s each on 16 vCPUs, summing to 23 s.", "r²SCAN relaxation, 3 runs (12 atoms): from 9 s (32 k-points, 2 steps) to 15 s (75 k-points, 5 steps) on 4 vCPUs (Intel Xeon), summing to 37 s.", "r²SCAN relaxation (120 atoms, 2×2×2 k-mesh, 4 steps): 1.7 min on 16 vCPUs (Intel Xeon).", "r²SCAN single point with band energies, 6 runs (12 atoms): from 8 s (10 k-points, bands at 3 k-points) to 14 s (75 k-points, bands at 81 k-points) on 4 vCPUs (Intel Xeon), summing to 63 s.", "r²SCAN single point with band energies (120 atoms, 1 k-point, bands at 9 k-points): 1.8 min on 16 vCPUs (Intel Xeon).", "The learned potential PET-MAD, relaxations of the shaken end members, with the choice of their supercell (120 atoms): 62 s on 4 vCPUs (AMD EPYC).", "HSE06 single point with band energies, 4 runs (12 atoms, bands at 3 k-points): from 7 s (32 k-points) to 25 s (10 k-points) on 16 vCPUs, summing to 76 s.", "icet and the learned potential PET-MAD, search for a special quasirandom structure, and its relaxation to start DFT from (120 atoms): 72 s on 4 vCPUs (AMD EPYC).", "r²SCAN+SOC single point with band energies, 2 runs (12 atoms, 10 k-points, bands at 3 k-points): 25 to 26 s each on 4 vCPUs (Intel Xeon).", "HSE06 single point with unfolded bands (120 atoms, 1 k-point, bands at 3 k-points): 73 min on 16 vCPUs (Intel Xeon).", "Together these used 21 vCPU-hours.", "Of these, the runs added for a random alloy's supercell (methods run: r²SCAN, a learned potential, HSE06, r²SCAN+SOC) used 21 vCPU-hours.", "A calculation may also rest on runs that weren't added for it.", "Its runs, timed or not, include those on its pure end members."]}}